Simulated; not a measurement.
{"material": "K(110) on TaSi₂(0001) (C40 structure)", "family": "metal films on silicides and a germanide", "design": {"metal": "K(110)", "substrate": "TaSi2(0001)"}, "interface": "K(110) on TaSi₂(0001) (C40 structure)", "metal_structure": "bcc", "model": "A clean film on a clean face, at 0 K. It is strained to a common cell with at least six of its atoms to a layer, and never to a smaller one or a multiple of that, even where the two lattices match, so it usually meets the face at many different sites. The work of adhesion is the work to part them, or twice the metal's surface energy if that is less. The contact angle follows from it by the Young–Dupré equation.", "method": "r²SCAN+rVV10 with PAW at 450 eV, in the DFT code. The learned potential PET-MAD searched for the face's reconstruction and the film's placing, and DFT relaxed the lowest that it found, with the ceramic's lower half held and the film's outer layers rigid. There is no dipole correction. Each material's crystal and surface energy, and an insulator's band edges, were calculated once beforehand, and aren't among this design's timed runs.", "check_against_measurements": {"summary": "No measurement of wetting was found for these crystals, so the values are unchecked. On insulating oxides and halides, the same method's changes were 0.73 J/m² off, against 0.84 for predicting none.", "properties": {}}, "caution": "Some of these results are doubtful; see the notes after them.", "work_of_adhesion_J_per_m2": 0.26, "work_to_part_J_per_m2": 0.9, "work_to_part_before_sides_relax_J_per_m2": 1.0, "work_to_part_by_PET_MAD_J_per_m2": 0.81, "given_back_as_sides_relax_J_per_m2": {"film": 0.01, "ceramic": 0.09}, "contact_angle_degrees": 0, "metal_surface_energy_J_per_m2": 0.13, "ceramic_surface_energy_mean_of_both_faces_J_per_m2": 2.76, "first_layer_above_highest_ceramic_atom_angstrom": 2.76, "first_layer_to_nearest_ceramic_atom": {"K–Ta": {"least_angstrom": 3.69, "mean_angstrom": 3.8, "film_atoms": 6, "film_atoms_near_the_least": 6, "near_means_within_angstrom": 0.35}, "K–Si": {"least_angstrom": 3.09, "mean_angstrom": 3.12, "film_atoms": 6, "film_atoms_near_the_least": 6, "near_means_within_angstrom": 0.35}}, "in_the_top_angstrom_of_a_cell_of_the_bare_face": "2 Si and 1 Ta", "area_angstrom2": 118.1, "film_principal_strains": [0.0382, -0.0464], "angle_as_laid_between_film_shortest_in_plane_bond_and_face_shortest_repeat_degrees": 0.0, "k_mesh": [5, 1, 1], "crystals": ["TaSi₂ is indexed in P6422, with a = 4.767 Å, c = 6.556 Å, as DFT relaxed it. It started from the Crystallography Open Database's entry 1532207, which PET-MAD relaxed first."], "structure_relaxed_by_PET_MAD": {"cell_angstrom": [[4.767, 0.0, 0.0], [0.0, 24.768, 0.0], [0.0, 0.0, 36.562]], "elements": ["Ta", "Ta", "Ta", "Ta", "Ta", "Ta", "Si", "Si", "Si", "Si", "Si", "Si", "Si", "Si", "Si", "Si", "Si", "Si", "Ta", "Ta", "Ta", "Ta", "Ta", "Ta", "Si", "Si", "Si", "Si", "Si", "Si", "Si", "Si", "Si", "Si", "Si", "Si", "Ta", "Ta", "Ta", "Ta", "Ta", "Ta", "Si", "Si", "Si", "Si", "Si", "Si", "Si", "Si", "Si", "Si", "Si", "Si", "Ta", "Ta", "Ta", "Ta", "Ta", "Ta", "Si", "Si", "Si", "Si", "Si", "Si", "Si", "Si", "Si", "Si", "Si", "Si", "Ta", "Ta", "Ta", "Ta", "Ta", "Ta", "Si", "Si", "Si", "Si", "Si", "Si", "Si", "Si", "Si", "Si", "Si", "Si", "Ta", "Ta", "Ta", "Ta", "Ta", "Ta", "Si", "Si", "Si", "Si", "Si", "Si", "Si", "Si", "Si", "Si", "Si", "Si", "K", "K", "K", "K", "K", "K", "K", "K", "K", "K", "K", "K", "K", "K", "K", "K", "K", "K", "K", "K", "K", "K", "K", "K"], "positions_angstrom": [[2.385, 0.001, 5.676], [0.001, 4.129, 5.676], [2.385, 8.257, 5.676], [0.001, 12.385, 5.676], [2.385, 16.513, 5.676], [0.001, 20.641, 5.676], [0.022, 1.412, 5.501], [2.405, 5.54, 5.501], [0.022, 9.668, 5.501], [2.405, 13.796, 5.501], [0.022, 17.924, 5.501], [2.405, 22.052, 5.501], [2.365, 2.716, 5.5], [4.748, 6.844, 5.5], [2.365, 10.972, 5.5], [4.748, 15.1, 5.5], [2.365, 19.228, 5.5], [4.748, 23.356, 5.5], [3.576, 2.064, 7.782], [1.192, 6.192, 7.782], [3.576, 10.32, 7.782], [1.192, 14.448, 7.782], [3.576, 18.576, 7.782], [1.192, 22.704, 7.782], [1.261, 3.483, 7.76], [3.644, 7.611, 7.76], [1.261, 11.739, 7.76], [3.644, 15.867, 7.76], [1.261, 19.995, 7.76], [3.644, 24.123, 7.76], [1.124, 0.645, 7.76], [3.507, 4.773, 7.76], [1.124, 8.901, 7.76], [3.507, 13.029, 7.76], [1.124, 17.157, 7.76], [3.507, 21.285, 7.76], [1.192, 2.064, 9.962], [3.575, 6.192, 9.962], [1.192, 10.32, 9.962], [3.575, 14.448, 9.962], [1.192, 18.576, 9.962], [3.575, 22.704, 9.962], [3.632, 0.655, 9.962], [1.249, 4.783, 9.962], [3.632, 8.911, 9.962], [1.249, 13.039, 9.962], [3.632, 17.167, 9.962], [1.249, 21.295, 9.962], [3.518, 3.473, 9.962], [1.134, 7.601, 9.962], [3.518, 11.729, 9.962], [1.134, 15.857, 9.962], [3.518, 19.985, 9.962], [1.134, 24.113, 9.962], [2.383, 0.001, 12.152], [-0.001, 4.127, 12.156], [2.38, 8.252, 12.156], [-0.004, 12.381, 12.153], [2.383, 16.511, 12.151], [-0.001, 20.641, 12.151], [0.009, 1.315, 12.159], [2.398, 5.437, 12.151], [0.003, 9.572, 12.151], [2.38, 13.703, 12.157], [0.009, 17.824, 12.154], [2.393, 21.955, 12.157], [2.381, 2.807, 12.151], [-0.015, 6.942, 12.151], [2.375, 11.066, 12.158], [0.004, 15.187, 12.156], [2.382, 19.321, 12.145], [-0.001, 23.45, 12.147], [3.578, 2.072, 14.334], [1.19, 6.187, 14.298], [3.566, 10.298, 14.333], [1.191, 14.444, 14.368], [3.58, 18.588, 14.325], [1.192, 22.71, 14.329], [1.25, 3.459, 14.325], [3.627, 7.594, 14.357], [1.241, 11.733, 14.341], [3.633, 15.856, 14.313], [1.251, 19.97, 14.318], [3.632, 24.096, 14.321], [1.139, 0.639, 14.346], [3.519, 4.78, 14.36], [1.129, 8.912, 14.331], [3.516, 13.031, 14.319], [1.139, 17.157, 14.34], [3.521, 21.282, 14.344], [1.192, 2.042, 16.426], [3.572, 6.185, 16.465], [1.192, 10.326, 16.427], [3.578, 14.447, 16.405], [1.191, 18.562, 16.427], [3.575, 22.681, 16.43], [3.558, 0.636, 16.484], [1.173, 4.792, 16.486], [3.565, 8.936, 16.664], [1.186, 13.052, 16.651], [3.556, 17.167, 16.474], [1.174, 21.28, 16.479], [3.593, 3.427, 16.683], [1.207, 7.572, 16.507], [3.594, 11.726, 16.496], [1.213, 15.841, 16.658], [3.59, 19.938, 16.679], [1.209, 24.063, 16.682], [3.634, 41.647, 19.502], [3.635, 37.033, 19.54], [5.941, 33.076, 19.526], [1.317, 28.977, 19.522], [3.676, 25.084, 19.55], [6.052, 45.756, 19.536], [3.905, 43.746, 23.542], [5.855, 39.603, 23.293], [1.793, 35.352, 23.542], [3.65, 31.217, 23.363], [5.486, 27.119, 23.574], [2.186, 23.084, 23.558], [2.354, 41.52, 27.313], [3.943, 37.392, 27.313], [5.532, 33.264, 27.313], [2.354, 29.136, 27.313], [3.943, 25.008, 27.313], [5.532, 45.648, 27.313], [3.943, 43.584, 31.062], [5.532, 39.456, 31.062], [2.354, 35.328, 31.062], [3.943, 31.2, 31.062], [5.532, 27.072, 31.062], [2.354, 22.944, 31.062]]}, "structure_relaxed_by_DFT": {"cell_angstrom": [[4.767, 0.0, 0.0], [0.0, 24.768, 0.0], [0.0, 0.0, 36.562]], "elements": ["Ta", "Ta", "Ta", "Ta", "Ta", "Ta", "Si", "Si", "Si", "Si", "Si", "Si", "Si", "Si", "Si", "Si", "Si", "Si", "Ta", "Ta", "Ta", "Ta", "Ta", "Ta", "Si", "Si", "Si", "Si", "Si", "Si", "Si", "Si", "Si", "Si", "Si", "Si", "Ta", "Ta", "Ta", "Ta", "Ta", "Ta", "Si", "Si", "Si", "Si", "Si", "Si", "Si", "Si", "Si", "Si", "Si", "Si", "Ta", "Ta", "Ta", "Ta", "Ta", "Ta", "Si", "Si", "Si", "Si", "Si", "Si", "Si", "Si", "Si", "Si", "Si", "Si", "Ta", "Ta", "Ta", "Ta", "Ta", "Ta", "Si", "Si", "Si", "Si", "Si", "Si", "Si", "Si", "Si", "Si", "Si", "Si", "Ta", "Ta", "Ta", "Ta", "Ta", "Ta", "Si", "Si", "Si", "Si", "Si", "Si", "Si", "Si", "Si", "Si", "Si", "Si", "K", "K", "K", "K", "K", "K", "K", "K", "K", "K", "K", "K", "K", "K", "K", "K", "K", "K", "K", "K", "K", "K", "K", "K"], "positions_angstrom": [[2.385, 0.001, 5.676], [0.001, 4.129, 5.676], [2.385, 8.257, 5.676], [0.001, 12.385, 5.676], [2.385, 16.513, 5.676], [0.001, 20.641, 5.676], [0.022, 1.412, 5.501], [2.405, 5.54, 5.501], [0.022, 9.668, 5.501], [2.405, 13.796, 5.501], [0.022, 17.924, 5.501], [2.405, 22.052, 5.501], [2.365, 2.716, 5.5], [4.748, 6.844, 5.5], [2.365, 10.972, 5.5], [4.748, 15.1, 5.5], [2.365, 19.228, 5.5], [4.748, 23.356, 5.5], [3.576, 2.064, 7.782], [1.192, 6.192, 7.782], [3.576, 10.32, 7.782], [1.192, 14.448, 7.782], [3.576, 18.576, 7.782], [1.192, 22.704, 7.782], [1.261, 3.483, 7.76], [3.644, 7.611, 7.76], [1.261, 11.739, 7.76], [3.644, 15.867, 7.76], [1.261, 19.995, 7.76], [3.644, 24.123, 7.76], [1.124, 0.645, 7.76], [3.507, 4.773, 7.76], [1.124, 8.901, 7.76], [3.507, 13.029, 7.76], [1.124, 17.157, 7.76], [3.507, 21.285, 7.76], [1.192, 2.064, 9.962], [3.575, 6.192, 9.962], [1.192, 10.32, 9.962], [3.575, 14.448, 9.962], [1.192, 18.576, 9.962], [3.575, 22.704, 9.962], [3.632, 0.655, 9.962], [1.249, 4.783, 9.962], [3.632, 8.911, 9.962], [1.249, 13.039, 9.962], [3.632, 17.167, 9.962], [1.249, 21.295, 9.962], [3.518, 3.473, 9.962], [1.134, 7.601, 9.962], [3.518, 11.729, 9.962], [1.134, 15.857, 9.962], [3.518, 19.985, 9.962], [1.134, 24.113, 9.962], [2.384, 0.004, 12.15], [0.003, 4.131, 12.154], [2.377, 8.256, 12.154], [-0.006, 12.385, 12.148], [2.387, 16.515, 12.148], [-0.001, 20.645, 12.148], [0.014, 1.32, 12.17], [2.404, 5.437, 12.155], [0.004, 9.576, 12.157], [2.382, 13.712, 12.175], [0.017, 17.827, 12.164], [2.396, 21.961, 12.168], [2.378, 2.808, 12.16], [-0.024, 6.948, 12.154], [2.363, 11.071, 12.166], [0.001, 15.186, 12.172], [2.375, 19.327, 12.15], [-0.006, 23.452, 12.156], [3.58, 2.08, 14.349], [1.186, 6.191, 14.291], [3.559, 10.298, 14.335], [1.19, 14.451, 14.406], [3.576, 18.599, 14.324], [1.191, 22.718, 14.343], [1.269, 3.477, 14.351], [3.64, 7.596, 14.379], [1.248, 11.747, 14.359], [3.643, 15.876, 14.335], [1.262, 19.988, 14.346], [3.646, 24.115, 14.349], [1.124, 0.642, 14.353], [3.501, 4.784, 14.377], [1.106, 8.902, 14.348], [3.504, 13.017, 14.341], [1.129, 17.151, 14.357], [3.504, 21.283, 14.351], [1.195, 2.038, 16.428], [3.568, 6.187, 16.486], [1.184, 10.335, 16.427], [3.588, 14.45, 16.402], [1.18, 18.553, 16.439], [3.562, 22.672, 16.435], [3.515, 0.628, 16.506], [1.128, 4.794, 16.502], [3.536, 9.018, 16.774], [1.172, 13.098, 16.783], [3.507, 17.175, 16.475], [1.125, 21.276, 16.502], [3.616, 3.354, 16.797], [1.236, 7.577, 16.514], [3.626, 11.72, 16.498], [1.236, 15.788, 16.801], [3.593, 19.864, 16.78], [1.219, 24.017, 16.772], [3.551, 41.485, 19.531], [3.615, 37.143, 19.557], [5.822, 33.148, 19.56], [1.478, 28.883, 19.547], [3.755, 24.902, 19.573], [5.993, 45.559, 19.573], [3.938, 43.707, 23.503], [5.803, 39.609, 23.355], [1.927, 35.369, 23.521], [3.678, 31.246, 23.35], [5.37, 27.112, 23.545], [2.233, 23.028, 23.5], [2.346, 41.518, 27.371], [3.935, 37.39, 27.371], [5.524, 33.262, 27.371], [2.346, 29.134, 27.371], [3.935, 25.006, 27.371], [5.524, 45.646, 27.371], [3.935, 43.582, 31.12], [5.524, 39.454, 31.12], [2.346, 35.326, 31.12], [3.935, 31.198, 31.12], [5.524, 27.07, 31.12], [2.346, 22.942, 31.12]]}, "work_of_adhesion_is_capped": "The calculated work to part is larger than the metal's own work of cohesion, so the work of adhesion is the latter. The work to part is the interface's, and a margin of under about 0.1 J/m² doesn't settle which would break first.", "notes_on_the_results": {"warnings": ["The first layer's atoms have moved sideways against one another by 0.7 Å in rms, so that layer has turned or rearranged under the rest of the film, and the results are for that structure. In PET-MAD this placing takes 0.81 J/m² to part, against a median of 0.80 for all 16."]}, "run_times": ["search of a film's placings with PET-MAD (132 atoms): 160 s on 16 vCPUs (AMD EPYC).", "r²SCAN+rVV10 relaxation of a slab, 5 runs (24 to 132 atoms): 23 to 476 s each on 16 vCPUs (AMD EPYC, Intel Xeon)."]}